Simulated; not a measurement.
{"formula": "TlAcF4", "space_group": "I4_1/amd", "property": "refractive index and optical absorption", "method": {"name": "r²SCAN by independent particles, moved to HSE06's gap, without excitons, local fields, phonons or spin–orbit coupling", "program": "dft", "known_error": "In our tests on 54 crystals with direct gaps over 1.2 eV, it missed the refractive index measured below the gap by 3% on average, while Abbe numbers were about a quarter too high, and absorption near the edge was often only half the measured."}, "notes": ["If p, d or f levels of Tl form a band edge, spin–orbit coupling mixes them, which can brighten a weak or forbidden transition, though not one that parity forbids, and can shrink the spread between polarisations.", "The onsets share the error of HSE06's gap. In our tests on ten halides of Tl or Pb, HSE06 without spin–orbit coupling missed the measured gap by 0.3 eV on average, either way.", "In our tests on five halides of Tl or Pb, HSE06's gap with the coupling was 0.4 to 1.0 eV narrower than the measured one.", "Coordinates of k are in the reciprocal axes of the conventional cell.", "The remaining notes are on the crystal's structure and ground state.", "Without spin–orbit coupling, the gap in r²SCAN of a halide of Tl or Pb is typically about 10% too narrow.", "With spin–orbit coupling a gap in r²SCAN is usually too narrow, so it needn't be nearer the real one than the gap without."], "caution": "Some of these results are doubtful; see the notes after them.", "structure": {"origin_choice": 2, "cell": {"a": 6.283, "c": 11.866}, "sites": [["Tl", "4a", 0, 0.75, 0.125], ["Ac", "4b", 0, 0.25, 0.375], ["F", "16f", 0.2896, 0, 0]], "relaxed_in": "r²SCAN", "starting_structure": "a calculated one from the Open Quantum Materials Database"}, "values": {"refractive_index_at_long_wavelengths": 1.67, "electronic_permittivity": 2.79, "refractive_index_at_589_nm": 1.69, "birefringence_at_long_wavelengths": 0.001, "birefringence_at_589_nm": 0.003, "abbe_number": 43, "onset_of_direct_absorption_at_1_per_μm_eV": 5.87, "onset_above_band_gap_eV": 0.12, "onset_of_direct_absorption_at_10_per_μm_eV": 6.02, "direct_absorption_at_589_nm_per_μm": 0, "efficiency_of_an_ideal_solar_cell_0.5_μm_thick_by_direct_absorption_percent": 0.0}, "ground_state": {"method": "r²SCAN", "program": "dft", "energy_above_hull_meV_per_atom": 61, "magnetic_order": "none"}, "notes_on_the_results": {"notes": ["Every transition is moved up by 0.74 eV, which makes the least direct gap 5.87 eV, as in HSE06. The band gap in HSE06 is 5.76 eV, and without phonons nothing is absorbed between the two.", "The transition across r²SCAN's least direct gap, at a point near k = (0.5, 0, 0), is weak: its Kane energy 2|p|²/m is 0.86 eV, as a mean over polarisations (0.00 across c and 2.6 along c). The first transition at that point whose mean Kane energy is 1 eV or more lies 0.17 eV higher.", "Some polarisation reaches 1 per μm at 5.87 eV, and at 5.98 eV all of them do, a spread of 0.10 eV. By axis, it is first reached at 5.98 eV across c and 5.87 eV along c.", "Up to 13 eV, the mean ε₂, smoothed by 0.1 eV, has 5 peaks, of which the lowest in energy and the most prominent are 2.9 at 6.4 eV, 3.0 at 8.4 eV, 2.9 at 8.9 eV and 2.4 at 10.6 eV.", "Spin–orbit coupling, which is left out, narrows the least direct gap by 0.17 eV, and may move the onsets by as much."]}, "run_times": {"this_property": ["HSE06 single point with band energies (12 atoms, 3×3×3 k-mesh, bands at 6 k-points): 9 s on 16 vCPUs (AMD EPYC).", "r²SCAN single point with independent-particle optics, 2 runs (12 atoms, 75 k-points): 23 s (1 k-point for the optics, 52 empty bands) and 2.9 min (70 empty bands, k·p interpolation between the k-points) on 4 vCPUs (Intel Xeon).", "Together these used 16 vCPU-minutes."]}}